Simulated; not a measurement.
{"formula": "Sc2GeTe4", "space_group": "C2/m", "property": "Seebeck coefficient against doping and temperature", "of": {"carriers": "holes"}, "method": {"name": "Boltzmann equation at a constant relaxation time, on r²SCAN's bands with spin–orbit coupling and without rVV10", "program": "The DFT code and BoltzTraP2 26.3.1", "known_error": "In our tests on 18 doped crystals with gaps under 1 eV in r²SCAN, it missed 76 measured coefficients by 24 μV/K in the median, and nine in ten by under 100."}, "notes": ["The undoped values hang on the gap, and the coefficient above all on the assumption that electrons and holes have the same relaxation time. At 300 K they hold only for a perfect crystal, since a real one's defects can outnumber so few carriers.", "Each mass is that of one parabolic band with as many holes and the same conductivity or Seebeck coefficient. Those are of the holes alone, and count the undoped crystal's own among them.", "The values without an axis are for grains of all orientations side by side. In so low a symmetry the axes are the conductivity's principal ones, which are found anew at each doping and temperature.", "While one sign of carrier conducts, the coefficient depends on how the relaxation time changes with energy, and not on its length. The second set of values has scattering in proportion to the density of states, which in doped crystals missed measurements by more, nearly always falling short, and sometimes had the wrong sign.", "Doping only moves the Fermi level in the static crystal's bands, which is crude at 10²¹ per cm³. Phonon drag and polarons are left out, and whether the crystal can be so doped or so heated isn't calculated.", "The remaining notes are on the crystal's structure and ground state.", "With spin–orbit coupling a gap in r²SCAN+rVV10 is usually too narrow, so it needn't be nearer the real one than the gap without."], "caution": "Some of these results are doubtful; see the notes after them.", "values": {"net_doping_per_cm3": [1e+18, 1e+19, 1e+20, 1e+21], "seebeck_coefficient_microvolt_per_K": {"300 K": [467, 276, 115, 43], "600 K": [-16, 317, 201, 79], "900 K": [-67, 33, 238, 108]}, "seebeck_coefficient_with_scattering_by_density_of_states_microvolt_per_K": {"300 K": [398, 211, 65, 26], "600 K": [48, 260, 128, 40], "900 K": [-11, 61, 163, 57]}, "seebeck_coefficient_by_axis_microvolt_per_K": {"best conducting": {"300 K": [456, 262, 98, 48], "600 K": [148, 327, 179, 86], "900 K": [53, 139, 227, 116]}, "second": {"300 K": [508, 316, 144, 41], "600 K": [-3, 355, 234, 74], "900 K": [-29, 77, 268, 100]}, "third": {"300 K": [457, 270, 120, 32], "600 K": [-285, 199, 202, 68], "900 K": [-264, -200, 190, 104]}}, "conductivity_over_relaxation_time_1e18_per_ohm_m_s": {"300 K": [0.048, 0.48, 4.5, 35], "600 K": [0.23, 0.48, 4.1, 34], "900 K": [1.4, 1.4, 4.0, 33]}, "conductivity_over_relaxation_time_by_axis_1e18_per_ohm_m_s": {"best conducting": {"300 K": [0.094, 0.92, 7.7, 49], "600 K": [0.29, 0.77, 6.4, 48], "900 K": [1.5, 1.7, 5.7, 46]}, "second": {"300 K": [0.032, 0.33, 4.0, 43], "600 K": [0.21, 0.45, 4.3, 42], "900 K": [1.4, 1.5, 4.6, 41]}, "third": {"300 K": [0.019, 0.19, 1.7, 12], "600 K": [0.19, 0.21, 1.6, 12], "900 K": [1.2, 1.0, 1.6, 12]}}, "undoped_seebeck_coefficient_microvolt_per_K": {"300 K": -205, "600 K": -115, "900 K": -78}, "undoped_seebeck_coefficient_with_scattering_by_density_of_states_microvolt_per_K": {"300 K": -140, "600 K": -32, "900 K": -19}, "undoped_seebeck_coefficient_by_axis_microvolt_per_K": {"best conducting": {"300 K": -91, "600 K": 31, "900 K": 41}, "second": {"300 K": -302, "600 K": -108, "900 K": -41}, "third": {"300 K": -292, "600 K": -312, "900 K": -269}}, "undoped_conductivity_over_relaxation_time_1e18_per_ohm_m_s": {"300 K": 0.0024, "600 K": 0.23, "900 K": 1.4}, "undoped_conductivity_over_relaxation_time_by_axis_1e18_per_ohm_m_s": {"best conducting": {"300 K": 0.0033, "600 K": 0.27, "900 K": 1.5}, "second": {"300 K": 0.0022, "600 K": 0.22, "900 K": 1.4}, "third": {"300 K": 0.0019, "600 K": 0.21, "900 K": 1.2}}, "undoped_carriers_of_each_sign_per_cm3": {"300 K": 1.9e+16, "600 K": 2.2e+18, "900 K": 1.5e+19}, "fermi_level_below_the_valence_band_top_eV": {"300 K": [-0.07, -0.01, 0.09, 0.31], "600 K": [-0.16, -0.08, 0.05, 0.3], "900 K": [-0.16, -0.14, 0.0, 0.28]}, "conductivity_mass_in_electron_masses": {"300 K": [0.58, 0.59, 0.63, 0.81], "600 K": [0.65, 0.65, 0.68, 0.83], "900 K": [0.72, 0.72, 0.74, 0.86]}, "seebeck_mass_in_electron_masses": {"300 K": [0.82, 0.84, 0.92, 1.5], "600 K": [0.98, 0.98, 1.1, 1.4], "900 K": [1.1, 1.1, 1.2, 1.3]}, "highest_power_factor_over_relaxation_time_1e10_W_per_m_K2_s": {"300 K": 7.2, "600 K": 23, "900 K": 40}, "doping_at_that_power_factor_per_cm3": {"300 K": 7e+20, "600 K": 6e+20, "900 K": 7e+20}, "seebeck_coefficient_at_that_power_factor_microvolt_per_K": {"300 K": 53, "600 K": 100, "900 K": 131}, "with_a_coefficient_of_at_least_100_microvolt_per_K": {"highest_power_factor_over_relaxation_time_1e10_W_per_m_K2_s": {"300 K": 5.9}, "doping_at_that_power_factor_per_cm3": {"300 K": 1e+20}, "seebeck_coefficient_at_that_power_factor_microvolt_per_K": {"300 K": 117}}, "gap_of_these_bands_eV": 0.35}, "structure": {"cell": {"a": 15.418, "b": 4.139, "c": 7.21, "beta": 116.27}, "sites": [["Sc", "4i", 0.2596, 0, 0.2782], ["Ge", "2a", 0, 0, 0], ["Te", "4i", 0.1211, 0, 0.4554], ["Te", "4i", 0.3653, 0, 0.0242]], "relaxed_in": "r²SCAN+rVV10", "starting_structure": "a calculated one from the Alexandria database"}, "ground_state": {"method": "r²SCAN+rVV10", "program": "dft", "energy_above_hull_meV_per_atom": 52, "magnetic_order": "none"}, "notes_on_the_results": {"notes": ["The undoped crystal's own electrons and holes change the coefficient by 10 μV/K or more up to 10¹⁹ per cm³ at 600 K and up to 10²⁰ at 900 K, and the second set's often at heavier doping and lower temperature too. Those values, of which some even have their sign reversed, hang on the gap, and on giving electrons and holes the same relaxation time. r²SCAN usually makes a gap too narrow. HSE06 gives these bands a gap of 0.66 eV.", "The bands have a gap of 0.35 eV, against a gap of 0.47 eV without spin–orbit coupling.", "Within 0.3 eV of their top, the valence bands have maxima at the zone-boundary point k = (1, 0, 0) (one valley) and at the zone-boundary point k = (1, 0, 0) (one valley, 0.22 eV lower). Here k is in the reciprocal axes of the conventional cell. Valleys with a barrier of under 15 meV between them count as one. Where two bands cross, the interpolation can make the crossing look like a valley.", "The sums count the calculated bands' states within 1.2 eV of the band edges, with BoltzTraP2's limit on the Fermi function's argument (fd._FD_XMAX) set to 60. For the second set, our script finds the mean squared velocity at each energy in bins of 0.005 meV, on up to eight randomly shifted k-meshes.", "BoltzTraP2 interpolated the bands from 531 k-points that symmetry leaves distinct, and misses further points near the edges by about 2 meV. As a check, the sums were repeated with those further points in the interpolation, with other random shifts. That changes the given tables of Seebeck coefficients and conductivities by 2% or less, with a coefficient's size taken as at least 86 μV/K and at most 500.", "The highest power factor is sought among the dopings of 10¹⁷ to 10²¹ per cm³ that give the coefficient the carriers' own sign, and leave the Fermi level within 0.5 eV of the gap. At 300 K its coefficient is under 100 μV/K in size, so the carriers' own conduction of heat would leave a poor thermoelectric.", "The remaining notes are on the crystal's structure and ground state.", "In r²SCAN+rVV10, a gap as narrow as this crystal's is often half the real one, or less."]}, "run_times": {"this_property": ["r²SCAN single point, 2 runs (7 atoms): 8 s (48 k-points) and 14 s (200 k-points) on 4 vCPUs.", "r²SCAN single point with band energies, 3 runs (7 atoms, 135 k-points): from 15 s (bands at 205 k-points) to 39 s (bands at 52 k-points) on 4 vCPUs, summing to 74 s.", "r²SCAN+SOC single point with band energies, 3 runs (7 atoms, 96 k-points): from 18 s (bands at 58 k-points) to 70 s (bands at 268 k-points) on 16 vCPUs (AMD EPYC), summing to 2.3 min.", "BoltzTraP2, band interpolation and Boltzmann transport, 2 runs (7 atoms, 8 bands): 23 s (567 irreducible k-points) and 26 s (531 irreducible k-points) on 4 vCPUs (Intel Xeon).", "BoltzTraP2, band interpolation and search for valleys (7 atoms, 8 bands, 531 irreducible k-points): 3 s on 4 vCPUs (AMD EPYC).", "Together these used 46 vCPU-minutes."]}}